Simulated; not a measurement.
{"what": "The least recoil energy that knocks HfCl off a surface, as in sputtering and in the ion step of plasma atomic layer etching", "surface": "bare amorphous HfO₂, then modified (added HCl: 1 in the cell, or 0.8 per nm²)", "kick": "It's given to the group HfCl, led by its Hf, along the outward normal. All its atoms get the same velocity, whereas a real collision usually hits one. Of a recoil of the Hf alone, only 83% would be the motion of the group as a whole, so its threshold could be quite different.", "series": "Other records change the material, its ending, the modifier, its coverage, the kicked atoms or the angle.", "method": "Born–Oppenheimer molecular dynamics in plane-wave PAW DFT, with r²SCAN in VASP, a cutoff of 400 eV and no dipole correction. It has Γ alone, Gaussian smearing of 0.08 eV, whose free energy it follows, and the PAW files Cl, H, Hf_pv and O.", "search": "The kicked atoms are given one common velocity, and the rest start still, at 0 K. Velocity Verlet moves them on VASP's forces, with no thermostat and a time step that keeps each move under about 0.1 Å. As bonds stretch, the electrons are solved again from spin-polarised starts, and a lower state is taken. A trial near the threshold then goes back to about where that state became the lower. The energy that it still gains is added to the outward motion of the kicked atoms and their ligands. A trial ends once the leading atom has turned back, or has come clear, with whatever it carries, by 2.5 Å more than the covalent radii's sum and at least 4 Å, or by 0.8 Å less once it's over the whole slab and pulled by under 0.2 eV/Å. One that does neither in 1.6 ps or 700 steps, or that nears the slab's next image, counts as not leaving. One that is clear counts as leaving if it has energy to spare. That is its kinetic energy along the normal, less the binding that remains and the numerical drift of the total energy, of which a hot molecule, or one with atoms that weren't kicked, is charged only its rise's share. The binding comes from the slab and the fragment calculated apart, each neutral and as it stands. Kicks are tried until one that takes it off and one that doesn't lie within 6%. That assumes that a stronger kick never does less, which can fail where the atom runs into others or can take them with it. Where that seemed likely, a weaker kick was tried too.", "limits": "This is one site and one direction, and counts only the first flight. What leaves is taken to be neutral, and the electrons stay in their lowest state that was found. Their total spin is free to change, which a real flight may be too quick for, and would then cost more. There are no vibrations, which would spread the threshold, and no spin–orbit coupling, which would lower it for a heavy open-shell atom. It isn't the ion energy at which sputtering begins, since an ion passes on only part of its energy, and that has to be turned outwards.", "check_against_measurements": "Three thresholds in r²SCAN were checked against electron-beam damage. A threshold's largest part is the energy to free an atom, which was checked by 24 elements' cohesive energies, without zero-point or spin–orbit terms. In r²SCAN those are a mean of 0.36 eV (6%) off, and the differences between elements 0.51 eV (25%), of which 94% have the right sign. The three thresholds meet the marks that were set beforehand, and those differences miss theirs, of 20%. Neither check has a surface of this sort, so it's unchecked.", "slab": "Hf₂₈ClH₇O₅₉, over 119 Å². The slab was cut from a glass that the learned potential PET-MAD-S 1.6 quenched from the melt, and that r²SCAN+rVV10 relaxed to zero stress. Its lower part is held, and carries three split water molecules. That potential placed the water, and annealed the slab, and r²SCAN+rVV10 then chose among several forms. Of the surface before its modification: This is one patch of 1.2 nm² of one glass, whose sites differ from each other and from other patches'. The modified layer is the lowest, in r²SCAN+rVV10 in our DFT code, of those that learned potentials proposed after 4,977 trial structures. A plasma leaves a layer that is less ordered, and often thicker. Its lattice is r²SCAN+rVV10's, from our DFT code. Its free atoms were relaxed in r²SCAN in VASP, to a largest force of 0.04 eV/Å.", "threshold_in_r²SCAN": {"eV": 24.7, "between_eV": [24.05, 25.37], "found": "as the middle of those two kicks, to within 2.7%", "the_Hf_leaves_just_above_it_as": "HfClO₂"}, "the_kicked_atoms": {"about": "In r²SCAN, before the kick. Bonds are judged by distance, up to 1.25 times the covalent radii's sum, but none is counted between a compound's cations, and only one for an H on a non-metal. Bader's charges scatter by about 0.1 e between like atoms.", "kicked_mass_Da": 213.9, "depth_of_the_Hf_under_the_highest_atom_Å": 2.21, "bonds_to_the_rest_Å": {"Hf–O": [2.04, 2.04, 2.17, 2.2, 2.21]}, "bonds_within_the_group_Å": {"Hf–Cl": [2.38]}, "Bader_charges_e": {"the_kicked_Hf": 2.59, "the_whole_group": 1.92, "mean_of_the_atoms_that_hold_it": {"O": -1.31}}, "the_slab's_gap_on_these_k_points_eV": 4.41}, "frozen_removal_energy": {"about": "The energy to take the kicked atoms far away with every atom frozen, theirs and the slab's, as single points on the r²SCAN structure. The slab and the free atoms are each neutral, and each the lowest that a few starting spins led to. The other methods start from r²SCAN's electronic states, and only rVV10 has long-range dispersion. Nothing relaxes, so it's more than a desorption energy.", "eV": {"r²SCAN": 19.6, "r²SCAN+rVV10": 20.0, "PBEsol": 19.33, "RPBE": 17.3, "HSE06": 19.62}, "the_methods": "agree that it costs energy", "spread_eV": 2.71, "spread_%_of_r²SCAN's": 13.8, "moments_in_r²SCAN_μB": {"free HfCl": 1, "the slab that is left": 3.0}}, "trials_in_r²SCAN": [{"kick_eV": 24.05, "outcome": "the Hf turned back", "after_fs": 410, "steps_calculated": 275, "highest_rise_of_the_group's_centre_Å": 6.69, "drift_of_the_total_energy_%_of_the_kick": 4.2}, {"kick_eV": 25.37, "outcome": "HfClO₂ leaves", "after_fs": 404, "steps_calculated": 272, "highest_rise_of_the_group's_centre_Å": 8.18, "binding_that_remains_eV": 0.66, "spare_eV": 0.05, "gained_by_changes_of_spin_state_eV": 0.02, "drift_of_the_total_energy_%_of_the_kick": 3.2}, {"kick_eV": 27.74, "outcome": "HfClO₂ leaves", "after_fs": 267, "steps_calculated": 178, "highest_rise_of_the_group's_centre_Å": 7.51, "kinetic_energy_along_the_normal_eV": 5.06, "binding_that_remains_eV": 0.56, "spare_eV": 4.22, "gained_by_changes_of_spin_state_eV": 0.01, "drift_of_the_total_energy_%_of_the_kick": 2.2}], "the_slowest_flight_that_left": {"about": "In r²SCAN, after the kick of 25.37 eV. The rise, the kinetic energy and the pull are along the normal, for the centre of mass of the kicked atoms with any ligands that hung on them, less any that have broken away. Their moment is that within the PAW spheres, which hold only part of it.", "columns": ["fs", "rise_Å", "kinetic_energy_eV", "the_cell's_potential_energy_eV", "pull_back_eV_per_Å", "moment_μB"], "rows": [[11.8, 0.56, 23.7, 1.54, 5.29, 0.0], [22.3, 1.03, 20.69, 3.72, 7.22, 0.0], [34.3, 1.52, 16.96, 5.69, 7.7, 0.0], [47.8, 2.02, 13.25, 7.71, 6.83, 0.0], [62.8, 2.51, 10.62, 9.94, 4.51, 0.0], [80.8, 3.03, 8.04, 10.48, 4.11, 0.0], [98.8, 3.5, 7.64, 12.54, -1.25, 0.0], [118.3, 4.01, 6.87, 13.34, 4.25, 0.0], [140.8, 4.52, 5.24, 12.67, 0.44, 0.0], [163.3, 5.01, 4.8, 14.56, 2.15, 0.0], [188.8, 5.52, 4.24, 14.81, 0.78, 0.0], [214.3, 6.01, 3.94, 15.77, 1.55, 0.0], [244.3, 6.5, 2.06, 16.24, 2.2, 0.0], [283.3, 7.02, 1.67, 16.2, 0.62, 0.0], [322.3, 7.51, 1.55, 17.34, 2.99, 0.0], [378.46, 8.01, 0.58, 18.14, 2.29, 0.0]], "hardest_pull_eV_per_Å": 7.7, "at_a_rise_of_Å": 1.58, "as_HfClO₂_comes_clear": {"angle_from_the_normal_deg": 49, "kinetic_energy_of_its_sideways_motion_eV": 1.28, "kinetic_energy_of_its_rotation_and_vibration_eV": 0.84, "kinetic_energy_of_the_slab_eV": 4.81, "largest_move_of_an_atom_of_the_slab_Å": 2.36}}, "tests_of_the_method": {"The frozen removal energy in r²SCAN on a shifted 2×2 mesh": {"eV": 19.63, "difference_eV": 0.03, "difference_%": 0.2}}, "structure": {"about": "In Å, with atoms counted from 0.", "cell": [[11.045, 0.0, 0.0], [-0.301, 10.819, 0.0], [0.0, 0.0, 25.7]], "symbols": ["O", "O", "O", "Hf", "Hf", "O", "O", "O", "Hf", "O", "Hf", "Hf", "O", "O", "O", "O", "O", "Hf", "O", "Hf", "Hf", "O", "O", "O", "O", "O", "O", "Hf", "O", "O", "Hf", "O", "Hf", "Hf", "O", "Hf", "O", "O", "O", "Hf", "O", "H", "H", "O", "H", "H", "O", "H", "H", "O", "Hf", "O", "O", "O", "O", "O", "Hf", "Hf", "O", "O", "Hf", "O", "O", "Hf", "O", "O", "O", "O", "Hf", "O", "Hf", "O", "Hf", "O", "O", "O", "O", "Hf", "O", "Hf", "O", "Hf", "Hf", "O", "O", "O", "O", "Hf", "O", "O", "O", "O", "Hf", "Cl", "H"], "positions": [[4.261, 1.958, 4.916], [9.528, 8.735, 4.066], [10.165, 4.413, 4.75], [1.026, 4.792, 4.981], [-0.088, 9.996, 4.558], [4.146, 7.474, 2.655], [6.901, 8.256, 4.61], [1.971, 3.436, 3.627], [3.057, 7.979, 4.209], [5.046, 4.194, 6.951], [2.333, 1.742, 4.914], [5.618, 2.347, 6.356], [9.872, 0.572, 5.287], [7.57, 2.533, 5.751], [1.544, 9.102, 3.87], [0.983, 5.385, 6.872], [2.018, 6.307, 4.3], [8.725, 8.243, 5.782], [9.403, 6.454, 6.39], [8.717, 4.309, 6.109], [5.617, 9.168, 6.042], [10.53, 9.066, 6.431], [4.279, 2.08, 8.061], [5.564, 0.263, 6.567], [1.72, 0.124, 5.932], [3.958, 7.954, 6.117], [6.887, 7.56, 6.973], [8.797, 1.012, 6.78], [7.66, 9.826, 6.836], [9.74, 2.813, 7.216], [-0.152, 6.857, 7.828], [7.726, 4.499, 7.956], [0.732, 10.249, 7.7], [0.517, 3.438, 7.92], [1.548, 3.061, 6.13], [6.206, 5.764, 7.69], [1.466, 8.172, 7.661], [6.846, 1.814, 8.203], [5.192, 9.052, 8.168], [3.387, 7.977, 8.179], [6.962, 5.309, 5.578], [6.879, 6.044, 4.958], [6.892, 8.544, 3.691], [1.034, 0.885, 3.479], [0.503, 1.544, 3.021], [2.618, 3.776, 3.006], [4.565, 9.685, 4.312], [4.377, 10.627, 4.22], [3.936, 6.808, 2.0], [4.176, 6.144, 8.314], [4.015, 3.96, 8.747], [9.423, 8.085, 8.835], [9.936, 0.193, 8.284], [10.331, 5.058, 8.616], [5.77, 4.433, 9.62], [2.809, 10.182, 8.552], [5.141, 0.29, 8.636], [7.39, 8.714, 8.742], [0.978, 1.489, 8.367], [3.828, 2.86, 10.572], [7.466, 3.133, 9.618], [-0.059, 3.128, 10.176], [0.485, 6.843, 9.952], [5.068, 4.27, 11.742], [6.789, 6.888, 9.404], [0.471, 9.936, 9.718], [4.448, 0.23, 10.52], [6.676, 10.434, 9.571], [10.748, 1.049, 10.014], [8.409, 4.717, 10.682], [10.398, 5.156, 10.601], [8.742, 1.655, 10.39], [2.285, 10.084, 10.752], [2.045, 4.061, 9.128], [6.313, 2.571, 11.2], [7.931, 8.66, 10.938], [3.049, 8.121, 10.25], [10.284, 8.554, 10.792], [6.266, 5.756, 12.325], [7.591, 6.537, 11.19], [4.485, 2.942, 13.089], [7.675, 10.759, 11.248], [5.002, 1.254, 12.166], [1.545, 1.253, 11.105], [9.694, 10.445, 11.406], [6.647, 0.262, 12.623], [0.962, 4.938, 11.808], [1.934, 3.276, 10.996], [9.585, 6.787, 11.649], [3.423, 5.271, 11.161], [3.145, 10.64, 12.663], [1.028, 8.645, 11.804], [2.096, 6.792, 11.468], [2.942, 7.098, 13.676], [2.726, 10.364, 13.487]], "held_atoms": [0, 1, 2, 3, 4, 5, 6, 7, 8, 9, 10, 11, 12, 13, 14, 15, 16, 17, 18, 19, 20, 21, 22, 23, 24, 25, 26, 27, 28, 29, 30, 31, 32, 33, 34, 35, 36, 37, 38, 39, 40, 41, 42, 43, 44, 45, 46, 47, 48], "kicked_atoms": [92, 93], "direction_of_the_kick": [0, 0, 1], "moves_of_over_0.2_Å_by_the_end_of_the_trial_at_25.37_eV": {"O 54": [-0.25, -0.16, 0.24], "O 55": [0.01, 0.06, -0.2], "Hf 57": [-0.14, -0.19, 0.1], "O 59": [-0.56, 1.42, 1.8], "Hf 60": [-0.16, -0.16, 0.0], "O 61": [-0.13, -0.08, -0.14], "O 62": [-0.49, 0.09, 0.25], "Hf 63": [-0.29, 0.04, 2.05], "O 64": [-0.28, -0.2, 0.21], "O 66": [-0.22, 0.24, -0.06], "O 67": [0.02, -0.22, -0.03], "Hf 68": [0.02, -0.19, 0.08], "O 69": [-0.24, -0.27, 0.13], "Hf 70": [-0.23, 0.08, 0.17], "O 71": [-0.09, -0.15, -0.27], "Hf 72": [0.12, 0.04, -0.18], "O 73": [0.17, -0.31, 0.53], "O 74": [0.06, -0.78, -0.08], "O 75": [-0.2, -0.18, -0.06], "O 76": [-0.13, 0.19, -0.12], "Hf 77": [-0.56, -0.15, 0.08], "O 78": [-0.07, -0.64, 0.5], "Hf 79": [-0.37, -0.47, 0.19], "O 80": [0.27, -0.56, 0.7], "Hf 81": [-0.25, 0.1, -0.09], "Hf 82": [0.03, -0.28, 0.2], "O 83": [0.01, 0.06, 0.19], "O 84": [-0.28, -0.1, 0.14], "O 85": [-0.17, -0.49, 0.11], "O 86": [-0.69, -0.29, 0.5], "Hf 87": [-0.24, 0.19, 0.53], "O 88": [-0.52, -0.17, 0.2], "O 89": [0.42, -0.07, 7.16], "O 90": [0.04, -0.38, -0.07], "O 91": [2.1, -2.83, 9.49], "Hf 92": [1.64, -2.09, 8.51], "Cl 93": [-0.45, -4.49, 6.54], "H 94": [0.77, -0.99, -0.62]}}, "run_times": ["r²SCAN relaxation in VASP (95 atoms): 892 s on 16 vCPUs (AMD EPYC).", "single point in VASP (r²SCAN), 6 runs (91 to 95 atoms): 153 to 1,561 s each on 16 vCPUs (AMD EPYC, Intel Xeon).", "single points of a free atom or molecule in VASP, in several spin states (r²SCAN), 3 runs (2 to 4 atoms): 128 to 523 s each on 16 vCPUs (AMD EPYC, Intel Xeon).", "a leg of a r²SCAN trajectory in VASP, 19 runs (95 atoms): 2,158 to 5,065 s each on 16 vCPUs (AMD EPYC, Intel Xeon).", "single points in VASP (r²SCAN, r²SCAN+rVV10, PBEsol, RPBE), 2 runs (93 to 95 atoms): 336 to 691 s each on 16 vCPUs (AMD EPYC).", "single points of a free atom or molecule in VASP, in several spin states (r²SCAN, r²SCAN+rVV10, PBEsol, RPBE) (2 atoms): 490 s on 16 vCPUs (AMD EPYC).", "r²SCAN single point in VASP, with Bader's charges by critic2 (95 atoms): 212 s on 16 vCPUs (AMD EPYC).", "single points in VASP (r²SCAN, HSE06), 2 runs (93 to 95 atoms): 690 to 4,271 s each on 16 vCPUs (AMD EPYC).", "single points of a free atom or molecule in VASP, in several spin states (r²SCAN, HSE06) (2 atoms): 268 s on 16 vCPUs (AMD EPYC)."]}